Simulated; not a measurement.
{"formula": "PuTe2", "space_group": "P4/nmm", "property": "optical response and colour of a metal", "method": {"name": "r²SCAN+rVV10", "program": "dft", "known_error": "In our tests on 21 metals, its reflectance near 633 nm missed the measured one by 4 percentage points in the median, but by 19 to 28 in copper, TiN and AuAl₂, and in an earlier test by 38 in VN."}, "notes": ["The spectrum is that of independent particles, without local fields or spin–orbit coupling. The free electrons' damping isn't calculated, but taken as 0.1 eV. The transitions between bands are smeared by 0.1 eV, and their lifetimes, which would smooth peaks and dips, are left out.", "A reflectance is a flat surface's at normal incidence, and the colour is that of its mirror reflection in daylight. They and ε are means over polarisations. The film is free-standing and has that mean ε, and the sunlight is AM1.5G. The sphere is far smaller than the wavelength, and a value for a range is a mean over photon energy. The dip is the lowest clear local minimum from 390 to 750 nm, and its place is only rough.", "These are the figures of the magnetic order that is given, and can change much with that order. The plasma energy and colour can be far off if the moments are false. Correlation, which makes the electrons of a narrow f band heavier, is left out, so the real plasma energies are probably lower. r²SCAN+rVV10 misplaces the f levels of Pu, so the transitions from or to them are unreliable.", "The lowest plasmon is taken as the first energy at which ε₁ rises through zero with an ε₂ under 2, or under 5 if that zero is sharp. The strongest peak of energy loss can lie far higher. Over 8 eV ε₁ often grazes zero, so the plasmon can be many eV wide, and another zero could have counted. Its energy hasn't been tested against measurement.", "The remaining notes are on the crystal's structure and ground state.", "A partly filled 5f shell has several states in r²SCAN, and a calculation can end in one that is up to 0.1 eV per atom above the lowest, with another gap and another ranking of the magnetic orders. In our tests, r²SCAN's volumes for metals with moments on plutonium ran from 6% too small to 10% too large.", "The ground state's moments on plutonium are the spins alone, without the orbital moments that spin–orbit coupling brings. The real moments on plutonium, and their order, may be quite different, and in many such metals they vanish.", "DFT can miss strong correlation in the 5f bands of plutonium, so the real states at the Fermi level may be quite different.", "r²SCAN+rVV10 can give a metal moments that are too large, or that the real one lacks, and can choose the wrong order."], "values": {"unscreened_plasma_energy_of_free_electrons_eV": 4.14, "least_unscreened_plasma_energy_over_polarisations_eV": 0.47, "polarisation_of_plasmon_and_onset": "across c", "lowest_plasmon_eV": 16.33, "interband_onset_eV": null, "reflectance_percent": {"450 nm": 30, "550 nm": 30, "633 nm": 41, "650 nm": 43}, "permittivity_at_633_nm": {"ε1": 1.7, "ε2": 5.7}, "dip_in_reflectance": {"wavelength_nm": 520, "reflectance_percent": 28}, "interband_ε2": {"0.5 eV": 26, "0.75 eV": 12, "1 eV": 12, "1.25 eV": 11, "1.5 eV": 8.1, "2 eV": 5.4, "3 eV": 6.7, "5 eV": 11}, "colour_CIELAB": {"L*": 64, "a*": 10, "b*": 4, "C*": 10}, "sunlight_absorbed_by_an_opaque_piece_percent": 53, "daylight_through_a_10_nm_film_percent": 58, "width_of_hyperbolic_range_eV": 0.64, "absorption_of_a_small_sphere_in_water_um2_per_um3": {"400 to 700 nm": 19, "700 to 1350 nm": 7.8}, "mean_interband_ε2_from_800_to_2500_nm": 12}, "structure": {"origin_choice": 2, "cell": {"a": 4.446, "c": 9.024}, "sites": [["Pu", "2c", 0.25, 0.25, 0.277], ["Te", "2a", 0.75, 0.25, 0], ["Te", "2c", 0.25, 0.25, 0.6363]], "relaxed_in": "r²SCAN+rVV10", "starting_structure": "a calculated one from the Materials Project"}, "ground_state": {"method": "r²SCAN+rVV10", "program": "dft", "energy_above_hull_meV_per_atom": 0, "magnetic_order": "ferromagnetic"}, "notes_on_the_results": {"notes": ["The free electrons' plasma energy is 4.14 eV (5.1 across c and 0.5 along c). The plasmon is given for light polarised across c, where the crystal conducts best. That polarisation's ε₁ first rises through zero at 2.21 eV, but with an ε₂ of 5.3 that is too damped to count as a plasmon. The lowest zero that is sharp, or has little loss, is the plasmon at 16.33 eV.", "Up to 8 eV, the mean ε₂ of the transitions between bands has a local peak of 12 at 4.6 eV. For light polarised across c, the ε₂ of the transitions between bands is already over 1 at 0.3 eV, the lowest energy that is looked at, so no onset is given. A clear window, in which it stays under 1 just above the plasmon, is looked for only where the plasmon lies under 5 eV.", "At 633 nm, by axis, ε is −2.7 + 6.5i across c and 10 + 4.1i along c. Depending on the polarisation, it reflects 46% across c and 30% along c, a contrast of 16 points.", "Between 0.5 and 5 eV, a small sphere of it in water absorbs with its most prominent peak at 2.11 eV, where its cross-section for each volume is 24 μm² per μm³ and ε is −1.2 + 5.7i for the polarisation that absorbs most. By 5 eV that cross-section has risen further, to 39. The sphere's plasmon needs ε₁ near −3.5 and a small ε₂.", "From 0.51 eV to 1.15 eV the crystal is hyperbolic: ε₁ is negative for one polarisation and positive for another, and in both larger in size than ε₂. The loss matters least at 0.84 eV, where ε is −33 + 19i across c and 11 + 6.4i along c. Its lower end is set by the positive ε₁, and just beyond it ε is 9.2 + 9.4i along c. Its upper end is set by the negative ε₁, and just beyond it ε is −14 + 15i across c.", "The remaining notes are on the crystal's structure and ground state.", "An estimate puts this formula's other structure higher. It rests on a stored DFT result in the DFT code's r²SCAN, shifted by a fit to the scale of the DFT code's r²SCAN+rVV10. Only the shift depends on a structure that a learned potential relaxed."]}, "run_times": {"this_property": ["r²SCAN+rVV10 single point with independent-particle optics (6 atoms, 864 k-points, 73 empty bands, spin-polarised): 26 min on 16 vCPUs (AMD EPYC)."]}}